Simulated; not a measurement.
{"formula": "La4CoSb2", "space_group": "I4/mmm", "property": "magnetic ground state among collinear orders", "method": {"name": "r²SCAN+rVV10", "program": "dft", "known_error": "On metals of V to Ni other than oxides and halides in our tests, it told rightly whether a magnet has a net moment or is an antiferromagnet in 82 of 96, made strong magnets' net moments 14% too large on average, and gave moments to 13 of 22 that have no magnetic order. Its competing phases and elements may have used any of our builds. Put on one zero, their energies agreed within 0.13 meV per atom in nine of ten, but about one magnetic run in fifty ended in another state."}, "notes": ["The values leave out spin–orbit coupling.", "r²SCAN puts the magnetic metals Cr, Fe and Co too low in energy beside many of their compounds, so one that has been made can seem unstable, most of all where that element is among its competing phases."], "structure": {"cell": {"a": 4.936, "c": 17.649}, "sites": [["La", "4c", 0, 0.5, 0], ["La", "4e", 0, 0, 0.1717], ["Co", "2a", 0, 0, 0], ["Sb", "4e", 0, 0, 0.3583]], "relaxed_in": "r²SCAN+rVV10", "starting_structure": "a calculated one from the Alexandria database"}, "values": {"magnetic_order": "none", "kind_of_order_is_decided_in_this_method": true, "net_moment_μB_per_formula_unit": 0.0}, "ground_state": {"method": "r²SCAN+rVV10", "program": "dft", "energy_above_hull_meV_per_atom": 47}, "notes_on_the_results": {"notes": ["No lower state came from starting with parallel or opposed spins. The relaxation ended with a net 0.14 μB in its cell of 7 atoms, which counts as only a trace, so the final run had no spin."]}}